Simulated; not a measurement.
{"formula": "Li8PbO6", "space_group": "R-3", "property": "spin–orbit splittings at the band edges", "method": {"name": "r²SCAN with spin–orbit coupling", "program": "dft", "known_error": "In our tests on 11 semiconductors with no atom heavier than tellurium, r²SCAN's split-off energies were typically 5% under the measured ones (in Carrier and Wei, arXiv:cond-mat/0403409), while its gaps are usually too narrow, and its spin splittings have had only one test against measurement (Sakano et al., arXiv:1205.3005)."}, "notes": ["The bands, and so the gap, were made self-consistent with spin–orbit coupling, with no atom moved.", "The crystal has an inversion, which with time reversal keeps every level twofold, so no band's spins are split.", "Coordinates of k are in the reciprocal axes of the conventional cell.", "The remaining notes are on the crystal's structure and ground state.", "The gap in r²SCAN is typically 20 to 30% too narrow, by our tests."], "values": {"r²SCAN_gap_without_the_coupling_eV": 3.1, "r²SCAN_gap_with_the_coupling_eV": 3.12, "valence_top_at": "near k = (0.06, 0.06, 1)", "conduction_bottom_at": "Γ", "valence_spin_splitting_meV": 0, "valence_spin_splitting_coefficient_α_eV_Å": 0, "conduction_spin_splitting_meV": 0, "conduction_spin_splitting_coefficient_α_eV_Å": 0}, "structure": {"cell": {"a": 5.521, "c": 15.626}, "sites": [["Li", "6c", 0, 0, 0.3491], ["Li", "18f", 0.0199, 0.3712, 0.8787], ["Pb", "3a", 0, 0, 0], ["O", "18f", 0.0083, 0.3559, 0.7507]], "relaxed_in": "r²SCAN", "starting_structure": "a measured one from the Crystallography Open Database"}, "ground_state": {"method": "r²SCAN", "program": "dft", "energy_above_hull_meV_per_atom": 0, "magnetic_order": "none"}, "notes_on_the_results": {"notes": ["Without the coupling, neither edge is a threefold level that lies clear of the other bands, so no split-off energy is given."]}, "run_times": {"this_property": ["r²SCAN+SOC single point with band energies (15 atoms, 4×4×4 k-mesh, with a search for the band edges over many further k-points): 6 s on 16 vCPUs (AMD EPYC)."]}}